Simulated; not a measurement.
{"step": "Ti(N(CH3)2)2(HCl)(NH2)* → Ti(N(CH3)2)2(NH2)* + HCl*", "face": "TiN(100)", "about": "Part of a network of reactions for the thermal atomic layer deposition of TiN on itself. The slab was cut from the crystal at rev-vdW-DF2's lattice (a = 4.230 Å), and is 6.4 Å thick, with its lowest 50% of atoms held and N and Ti outermost. In rev-vdW-DF2 it had the lowest surface energy of 6 endings with the film's own formula, of 6 low-index faces that aren't polar, each in its smallest cell. In rev-vdW-DF2's tests of this slab with Cl, CO and an adatom, a finer k-mesh than the energies' moved an energy of adsorption by up to 0.03 eV (1.4%), a wider cell (where the site was the same) by 0.010 eV (0.5%), and more held layers by 0.12 eV (6.2%), where the percentages are of those energies' mean size. Its low work function can bring the program's warning of density in the vacuum, but 7.5 Å more vacuum moved the energies of NH₃, NH₂ and Br by under 0.001 eV (0.1% of their binding). Vibrations are taken on a rigid slab, so by the reduced mass the stretch of a bond to one of its N, other than H's, can be a quarter or more too low.", "method": "Plane-wave PAW DFT in our DFT code. rev-vdW-DF2 made the structures and vibrations, from starts that learned potentials proposed, and r²SCAN+rVV10, optB88-vdW and RPBE are single points on those structures. optB88-vdW is close kin to rev-vdW-DF2, so their agreement shows little, and RPBE has no dispersion, so it binds large fragments too weakly. A star marks what is adsorbed. Each fragment is alone in its cell on a clean face, where a film that grows is crowded and rough. Energies are electronic, with no zero-point energy unless they say so. The slab is Ti48N48, with its lowest 48 atoms held, in a cell of 1.07 nm² by 25 Å, with a dipole correction. Its k-mesh is 2×2 shifted for structures and 3×3 for energies, which are extrapolated from a Gaussian smearing of 0.2 eV. Each energy had a search for lower electronic states. rev-vdW-DF2's also tested for a magnet, and the other methods have spin only where it found one. Wavenumbers are with the slab held still, so by the reduced mass the stretch of a bond to one of its atoms is too low, by up to about half where that atom is much the lighter. Reactants and products are each at their lowest found, and apart, from runs that aren't among those timed here. Atoms count as bonded within 1.22 times the sum of their covalent radii plus 0.1 Å, and hollows of different stacking aren't told apart.", "search": "The learned potential PET-MAD began 18 scans and 40 guesses with the bonds half made, and refined the lowest, which it also tried at 24 other places. Another learned potential climbed from 32 copies of the lowest tops. DFT tried 1 of the lowest paths, and a lower one may exist. Moves between sites and conformers are taken to be faster than the step. One calculator jumped between all these structures, which is the likely cause of any warning on its trajectory's energy.", "known_errors": ["Against 15 barriers of small molecules on Ru, Rh, Ir and NiAl, derived from measurements (three are those of functionals that match molecular beams, one of them RPBE), the mean absolute error was 0.41 eV (46% of the mean size) in rev-vdW-DF2, 0.50 (55%) in r²SCAN+rVV10, 0.35 (39%) in optB88-vdW and 0.16 (18%) in RPBE. On average rev-vdW-DF2 put the 7 from the gas 0.56 eV (77%) too low, the 5 splittings on the surface 0.29 eV (31%) too low and the 3 recombinations 0.28 eV (22%) too high. In rev-vdW-DF2, 29 differences between them of over 0.2 eV (0.87 on average) were 58% off, and 86% had the right sign. So rev-vdW-DF2 missed our pass mark (0.2 eV and 25%, with differences under 50% off and 85% right in sign). RPBE met it. Trends between faces are barely tested. No measured case had a halogen, a precursor or a large ligand, or was on Mo or a silicide.", "In all 26 whole reactions that were checked against tabulated enthalpies (of metal halides, carbonyls and RuO₄), all four methods put the way from the gaseous precursor to the film too far uphill, by a mean 1.6 to 1.9 eV a molecule (47% to 57% of the mean size). Their spread doesn't show this error, and how it's shared among the steps is unknown.", "A random 162 steps were searched again on PET-MAD alone, about three times as hard and from another seed. In rev-vdW-DF2 its top was over 0.1 eV lower (about 14% of a typical barrier) in 24, and that much higher in 11. Only 10 of the lower ones were converged saddles that lead to the products, and those were at most 0.5 eV lower.", "As a test of the program alone, VASP made r²SCAN+rVV10 single points on the same structures for 1099 steps of smaller fragments without spin. Its barriers differed from our DFT code's by a mean 0.004 eV (0.6% of their mean size), and by at most 0.03."], "outcome": "On the lowest proposed path DFT couldn't converge this step's saddle, so the barrier is only an estimate, which may be too high or too low. The top is no stationary point: DFT relaxed it with its reacting coordinates held where PET-MAD's path was highest, and with springs on any other bond within the adsorbate that was about to part. ", "in_rev-vdW-DF2": {"apart": {"Ti(N(CH3)2)2(HCl)(NH2)*": "Ti to 1 N and 4 Ti; N to 1 Ti (×3)", "Ti(N(CH3)2)2(NH2)*": "Ti to 1 N and 4 Ti; N to 1 Ti (×3)"}, "at_the_top": {"bonds_to_the_slab_Å": {"Ti1–N(s)": [1.92], "Ti1–Ti(s)": [2.87, 2.93, 2.94, 3.12], "N6–Ti(s)": [2.31], "N15–Ti(s)": [2.31], "N22–Ti(s)": [2.21]}, "own_bonds_Å": {"Ti1–N6": 2.11, "C2–N6": 1.47, "N6–C7": 1.46, "Ti1–N15": 2.11, "C11–N15": 1.47, "N15–C16": 1.47, "Cl20–H21": 1.29, "Ti1–N22": 2.03}, "bader_charge_e": -0.22, "bader_charges_e": {"Ti1": 1.69, "C2": 0.31, "N6": -1.17, "C7": 0.32, "C11": 0.31, "N15": -1.17, "C16": 0.31, "Cl20": -0.29, "N22": -1.25}, "work_function_eV": {"clean": 3.17, "with_it": 2.71}, "d_band_centre_of_the_bonded_atoms_when_clean_eV": 0.79, "moment_of_the_cell_μB": 0.66, "largest_move_of_a_slab_atom_Å": 0.16, "wavenumbers_cm-1": "25i 21 45 90 93 104 115 135 139 153 162 173 191 199 213 239 242 248 291 303 308 311 343 351 385 389 476 495 502 510 544 566 904 911 1021 1022 1062 1063 1094 1095 1110 1111 1198 1199 1366 1368 1390 1393 1409 1413 1427 1428 1438 1442 1446 1460 1496 2793 2794 2827 2847 2850 2861 2867 2881 2882 2993 2997 2998 3002 3362 3438", "structure_Å": "Ti1 0.00 0.00 1.95; C2 -1.41 2.66 2.91; H3 -1.46 2.47 4.00; H4 -1.42 3.76 2.76; H5 -2.33 2.26 2.44; N6 -0.21 2.07 2.30; C7 0.94 2.79 2.87; H8 1.88 2.37 2.49; H9 0.91 3.87 2.60; H10 0.93 2.73 3.98; C11 -0.29 -2.99 2.91; H12 -0.40 -2.83 4.00; H13 -1.28 -2.96 2.44; H14 0.12 -4.01 2.76; N15 0.60 -1.99 2.30; C16 1.93 -2.22 2.86; H17 2.66 -1.49 2.48; H18 1.92 -2.16 3.97; H19 2.31 -3.23 2.61; Cl20 3.13 0.47 4.45; H21 3.32 1.73 4.66; N22 -1.98 -0.38 2.19; H23 -2.29 -1.28 2.55; H24 -2.62 0.33 2.55; Ti(s) -2.04 -0.40 -0.02; Ti(s) 0.55 -2.10 -0.01; Ti(s) -0.30 2.17 -0.01; Ti(s) 2.28 0.47 -0.14; N(s) 0.12 0.03 0.04"}}, "notes": ["HCl* has no energy, as it relaxed to Cl* + H*.", "Past the top further bonds part, to give Ti(N(CH3)2)2(NH2)* + Cl* + H*, so the path doesn't end at the equation's products, and any backward rate follows only from detailed balance.", "In RPBE the top lies below the reactants or the products, so the barrier is only the rise to the higher of those."], "run_times": ["a search for a fragment's poses with the learned potential PET-MAD (120 atoms): 1,304 s on 16 vCPUs (Intel Xeon).", "a search for a step's saddles with the learned potential PET-MAD (120 atoms): 2,620 s on 16 vCPUs (Intel Xeon).", "rev-vdW-DF2 search for a saddle and its ends in our DFT code, with the learned potential PET-MAD choosing the steps (120 atoms): 4,437 s on 16 vCPUs (AMD EPYC).", "rev-vdW-DF2 relaxation of a slab in our DFT code (96 atoms): 72 s on 16 vCPUs (Intel Xeon).", "rev-vdW-DF2 single point on a slab in our DFT code, with a search for lower electronic states, 2 runs (96 atoms): 53 to 339 s each on 16 vCPUs (AMD EPYC, Intel Xeon).", "r²SCAN+rVV10 single point on a slab in our DFT code, with a search for lower electronic states (96 atoms): 141 s on 16 vCPUs (AMD EPYC).", "optB88-vdW single point on a slab in our DFT code, with a search for lower electronic states (96 atoms): 53 s on 16 vCPUs (AMD EPYC).", "RPBE single point on a slab in our DFT code, with a search for lower electronic states (96 atoms): 125 s on 16 vCPUs (Intel Xeon).", "searches for saddles and their ends with a learned potential, and not DFT (120 atoms): 52 s on one shared H100.", "rev-vdW-DF2 single point on a slab in our DFT code, with a search for lower electronic states (120 atoms): 311 s on 32 vCPUs (AMD EPYC).", "r²SCAN+rVV10 single point on a slab in our DFT code, with a search for lower electronic states (120 atoms): 637 s on 32 vCPUs (AMD EPYC).", "optB88-vdW single point on a slab in our DFT code, with a search for lower electronic states (120 atoms): 227 s on 32 vCPUs (AMD EPYC).", "RPBE single point on a slab in our DFT code, with a search for lower electronic states (120 atoms): 1,427 s on 32 vCPUs (Intel Xeon).", "rev-vdW-DF2 force constants of an adsorbate by finite differences in our DFT code, 4 runs (120 atoms): 888 to 5,804 s each on 16 vCPUs (AMD EPYC, Intel Xeon)."]}